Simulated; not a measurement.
{"molecule": "OsO2Cl2", "what": "The cross section and rate for the ionisation of dichlorodioxoosmium by electrons, with its polarisability, in the gas", "formula": "Cl2O2Os", "about": "Each species is calculated as one molecule in vacuum, in its lowest form found. Molecules are chosen to fill series, and some have never been made.", "series": ["The ions of MO2Cl2, in the gas", "The ions of OsOₙCl2, in the gas", "The ions of OsO2Clₙ, in the gas"], "method": {"structure": "The lowest form found of the neutral, a singlet, from starts that the learned potential OrbMol-v2 proposed. It was relaxed in ωB97X-D3(BJ), in PySCF.", "cross_section": "The binary-encounter-Bethe (BEB) model of Kim and Rudd (Phys. Rev. A 50, 3954), a formula with no fitted constant, on the binding and kinetic energies of Hartree–Fock orbitals from PySCF 2.15.1. Those are in def2-TZVP. The level with the largest share (93%) of the orbital that ωB97X-D3(BJ)'s ion lacks is moved to ωB97M-V's vertical ionisation energy, as is any that lies above that, and the others keep Hartree–Fock's energies, which are often too deep. The rates depend strongly on those levels, so they're rougher than the peak. It's the total over all the ions that a collision gives, but leaves out excitation followed by autoionisation. Orbitals of like energies are listed together. Atoms beyond Ne have that basis uncontracted, and SBKJC core potentials, after Huo and Kim (Chem. Phys. Lett. 319, 576). Ionisation from those cores is left out.", "on_G₀W₀'s_levels": "The same sum, on ωB97X-D3(BJ)'s orbitals in that basis, with their binding energies from PySCF's G₀W₀ (density-fitted, by analytic continuation), and with no level moved. Each estimates a band of the photoelectron spectrum, without spin–orbit coupling, though beyond about 20 eV a real band often breaks up into satellites. Levels that DFT puts deeper than 40 eV only keep DFT's energies, and are marked so. A level's make-up is Löwdin's, in the free atoms' orbitals.", "dipole_and_polarisability": "ωB97M-V without its VV10 term, in PySCF, with all electrons in x2c-TZVPPall and diffuse functions. The polarisability is the electronic part alone, from the dipole in small static fields."}, "checks_against_measurements": ["On 1 measured peak cross section of a transition metal's compound, BEB on Hartree–Fock's levels is off by 0.30 Å² (2.0%), but that is too few to judge. BEB on G₀W₀'s levels is off by 9.7%.", "The rates, and the cross sections away from the peak, aren't checked.", "On 23 measured first photoelectron bands of transition metals' compounds (mostly closed shells), G₀W₀ is off by a mean of 0.25 eV (2.6%) and at most 0.7 eV, which passes the limit of 5% that was set beforehand. Their deeper levels aren't checked.", "On 16 measured polarisabilities (of hydrides, halides, three metallocenes and OsO4), ωB97M-V is off by a mean of 0.31 Å³ (3.6%), which passes the limit of 6% that was set beforehand, as do its trends. It had no case like this one, so this counts as unchecked."], "vertical_ionisation_energy_eV": {"ωB97M-V": 10.23, "PBE0-D3(BJ)": 9.93, "r²SCAN-D4": 9.59, "B2GP-PLYP-D3(BJ)": 9.71, "CCSD(T)": 9.93}, "Hartree–Fock_orbitals_[binding_eV,kinetic_eV,electrons]": [[11.9, 48.1, 2, "moved to the ionisation energy"], [12.8, 28.4, 2], [13.1, 27.6, 2], [13.8, 27.9, 2], [14.5, 41.3, 2], [15.2, 41.9, 2], [15.4, 64.0, 2], [15.9, 29.6, 2], [16.7, 41.6, 2], [18.1, 51.3, 4], [19.2, 60.0, 2], [19.7, 59.5, 2], [30.3, 15.9, 4], [36.1, 84.0, 2], [37.3, 79.3, 2], [68.5, 56.6, 6], [113.6, 42.9, 2], [562.7, 794.7, 4]], "BEB_cross_section_Å²": {"12 eV": 0.174, "15 eV": 0.877, "20 eV": 3.23, "30 eV": 7.19, "50 eV": 10.8, "70 eV": 11.9, "100 eV": 11.9, "200 eV": 9.89, "500 eV": 6.02, "1000 eV": 3.7}, "its_peak": {"eV": 85, "Å²": 12.0}, "BEB_rate_coefficient_for_Maxwellian_electrons_m³_per_s": {"kT = 2 eV": {"value": 1.4e-16, "with_the_methods'_highest_and_lowest_ionisation_energies": [1.4e-16, 1.8e-16]}, "kT = 3 eV": {"value": 1.4e-15, "with_the_methods'_highest_and_lowest_ionisation_energies": [1.4e-15, 1.6e-15]}, "kT = 5 eV": {"value": 1.1e-14, "with_the_methods'_highest_and_lowest_ionisation_energies": [1.1e-14, 1.2e-14]}, "kT = 10 eV": {"value": 7e-14, "with_the_methods'_highest_and_lowest_ionisation_energies": [7e-14, 7.2e-14]}}, "on_G₀W₀'s_levels": {"G₀W₀_levels_[binding_eV,kinetic_eV,electrons,make-up]": [[9.9, 50.5, 2, "42% Os 5d, 41% Cl 3p"], [11.9, 28.1, 2, "94% Cl 3p"], [12.2, 28.6, 2, "90% Cl 3p"], [12.6, 33.7, 2, "77% Cl 3p, 22% O 2p"], [13.4, 61.9, 2, "85% O 2p"], [13.5, 42.6, 2, "48% Cl 3p, 47% O 2p"], [13.5, 44.5, 2, "55% O 2p, 41% Cl 3p"], [14.6, 29.1, 2, "67% Cl 3p"], [15.3, 43.5, 2, "40% Os 5d, 30% Cl 3p"], [15.3, 50.3, 2, "42% Os 5d, 35% O 2p"], [16.2, 51.4, 2, "47% O 2p, 47% Os 5d"], [16.7, 59.3, 4, "52% O 2p, 36% Os 5d"], [25.7, 16.1, 4, "90% Cl 3s"], [30.1, 85.4, 2, "86% O 2s"], [31.0, 80.2, 2, "77% O 2s"], [60.5, 56.9, 4, "98% Os 5p", "DFT's"], [61.8, 56.1, 2, "95% Os 5p", "DFT's"], [101.6, 43.6, 2, "97% Os 5s", "DFT's"], [525.8, 793.9, 4, "100% O 1s", "DFT's"]], "BEB_cross_section_Å²": {"10 eV": 0.00517, "12 eV": 0.221, "15 eV": 1.47, "20 eV": 4.63, "30 eV": 9.13, "50 eV": 13.1, "70 eV": 14.1, "100 eV": 14.0, "200 eV": 11.4, "500 eV": 6.88, "1000 eV": 4.21}, "its_peak": {"eV": 80, "Å²": 14.2}, "BEB_rate_coefficient_for_Maxwellian_electrons_m³_per_s": {"kT = 2 eV": 2.2e-16, "kT = 3 eV": 2.1e-15, "kT = 5 eV": 1.6e-14, "kT = 10 eV": 9e-14}, "agreement": "Its first level, at 9.95 eV, is 2% below ωB97M-V's vertical ionisation energy without its spin–orbit shift. Its peak is 18% above that on Hartree–Fock's levels, and its rate at kT = 3 eV is 49% above theirs."}, "in_ωB97M-V": {"dipole_moment_D": 0.49, "mean_polarisability_Å³": 10.6}, "atoms_in_ωB97X-D3(BJ)_Å": "Os 0.000 0.000 0.000; O -1.587 -0.508 -0.132; O 0.712 0.634 1.374; Cl 0.509 1.290 -1.755; Cl 1.345 -1.557 -0.877", "run_times": ["ωB97X-D3(BJ) relaxations of a neutral species, with its vibrations, and its single points in four functionals and with spin–orbit coupling, and its ions at that structure, its Hartree–Fock orbitals and its dipole in small fields, in PySCF (5 atoms): 665 s on 8 vCPUs (AMD EPYC).", "ωB97X-D3(BJ) single points of a neutral and its cation, with the neutral's Hartree–Fock orbitals and G0W0 levels, in PySCF (5 atoms): 68 s on 4 vCPUs (AMD EPYC)."]}